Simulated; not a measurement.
{"subject": "InGaZnO₄ with S on 2.78% of the O sites (1.4×10²¹ cm⁻³)", "series": ["Dopants on 2.78% of the O sites of InGaZnO₄ (1.4×10²¹ cm⁻³)", "S on O in InGaZnO₄"], "host": {"name": "InGaZnO₄", "space_group": "R3m", "conventional_vectors_ang": {"a": [-1.655, 2.867, 0.0], "b": [3.311, 0.0, 0.0], "c": [0.0, 0.0, -25.765]}, "about": "Its lattice was relaxed beforehand in our DFT code, with r²SCAN. It's a crystal with its Ga and Zn in separate layers. Real IGZO has those mixed, and in transistors is mostly amorphous.", "conduction_edge_at": "Γ", "valence_edge_at": "0.33 of the way from Γ to Z"}, "cell": {"about": "One neutral dopant in a periodic cell with the undoped lattice, so the dopants form an ordered array, all of them substitutional, with no pairs, clusters or compensating defects. It doesn't show whether so much can be dissolved, or how much of it would be active in a real sample. In particular, one neutral dopant can't form a negative DX centre by taking another's electron.", "formula": "Zn9In9Ga9O35S", "nearest_dopants_apart_ang": 9.9, "vectors_ang": [[-4.966, 8.601, 0.0], [9.932, 0.0, 0.0], [4.966, -0.956, -8.588]]}, "structure": {"method": "r²SCAN in VASP 6.6.1 (our patched build), on a k-mesh of 3×3×3, through Γ, with our own optimiser. PBEsol first relaxed 14 starts with no symmetry in a cell of 63 atoms: the dopant on each of the 4 distinct sites, and on the best one or two, with its neighbours moved out or in, with a bond broken in either of two ways, and shaken. r²SCAN then relaxed the lowest few there, each with the symmetry that it nearly had, and the best once more with no symmetry and a bond stretched. A form with less symmetry is taken only if it's lower by about 0.03 eV. In r²SCAN, a dopant whose valence differs from the replaced atom's began with a moment, and unless one is given lost it, or was lower without it. A hybrid's own relaxation, which wasn't run, might trap a carrier that this leaves free.", "site": "O 3a, beside 1 Ga and 3 Zn", "point_group": "m", "dopant's_move_ang": 0.2, "bonds_ang": ["Zn 2.229", "Zn 2.229", "Zn 2.231", "Ga 2.280"], "the_replaced_atom's_bonds_ang": ["Ga 1.971", "Zn 1.993", "Zn 1.993", "Zn 1.993"], "atoms_near_the_dopant_ang": ["S 0.000 0.000 0.000", "Zn -1.892 1.076 -0.477", "Zn 1.892 1.076 -0.477", "Zn 0.000 -2.183 -0.458", "Ga 0.000 -0.018 2.279", "O 0.000 -1.951 2.222", "O -1.677 0.954 2.261", "O 1.677 0.954 2.261", "O -1.711 0.979 -2.410", "O 1.711 0.979 -2.410", "O 0.000 -1.994 -2.395", "O -1.695 2.887 0.212", "O 1.695 2.887 0.212", "In 0.000 -0.015 -3.357", "O 3.354 -0.007 0.217", "O -3.355 -0.007 0.217", "O 1.677 -2.921 0.216", "O -1.677 -2.921 0.216", "Zn 0.000 3.799 -0.344", "Zn -3.301 -1.915 -0.362", "Zn 3.301 -1.915 -0.362", "Ga -1.659 2.858 2.180", "Ga 1.659 2.858 2.180", "Ga 3.317 -0.005 2.188", "Ga -3.317 -0.005 2.188", "Ga 1.650 -2.881 2.185", "Ga -1.650 -2.881 2.185", "O 0.000 -0.039 4.175"], "other_forms": [{"energy_over_it_eV": 0.23, "site": "O 3a, beside 1 Zn and 3 In", "point_group": "m", "dopant's_move_ang": 0.22, "bonds_ang": ["Zn 2.167", "In 2.440", "In 2.440", "In 2.441"]}], "notes": ["This cell's shape keeps only a mirror of the crystal's symmetry.", "Another site or form lies close, and the other methods might prefer it."]}, "lattice_strain": {"method": "r²SCAN in VASP 6.6.1 (our patched build): the doped cell's stress, less the undoped cell's and corrected for the plane waves' cutoff and the forces left on its atoms, over the host's stiffness. This is the strain that would free the cell, to first order, averaged over the dopant's orientations. It includes the free carriers' own effect. The bands below are at the undoped lattice, and the gap's further change is the undoped host's under this strain, in r²SCAN.", "known_error": "Against measured lattices, for 17 dopants in Si, Ge, diamond, GaAs, GaSb and two oxides, the median error in the strain over the dopants' density was 0.25 Å³, or 9%, with every sign right, which passed our check. In those oxides, Nb's in SrTiO₃ was 1% too large, and Sn's in In₂O₃ 37% too small. It has no layered host.", "mean_linear_strain_percent": 0.535, "by_axis_percent": {"across c": 0.343, "along c": 0.917}, "linear_strain_over_the_dopants'_density_ang3": 3.92, "gap's_further_change_eV": -0.072}, "bands": {"method": "Each method is a self-consistent run in VASP 6.6.1 (our patched build) on the structure above, with a Gaussian smearing of 0.08 eV and no spin–orbit coupling. Our own script unfolds its orbitals by projecting them on the host's Bloch states. A doped cell's band edge is where most of the weight of the host's edge state has gone, so the dopant's own states may lie in the gap beyond it. Where the dopant splits degenerate states, an edge or valley is the mean of those that fold onto one k-point of the cell. Changes are from the same cell with no dopant, and an edge's own shift is against the mean potential at the cores of the host's atoms beyond the dopant's neighbours. A share on an atom is that of the weight within all the atoms' spheres. Carriers count as free where over half of their orbital (or 35%, if that gives a whole number of them) lies on the host's few states nearest the edge, or nearly all on its nearest dozen, and the edge itself holds some. Two filled orbitals that share one such state evenly count as one. The plane waves reach 430 eV, with the PAW files Ga_d_GW, In_d_GW, O_GW, S_GW and Zn_GW. The array folds host states near the conduction edge onto each other, and the dopant's self-consistent potential mixes them. The scattering potential is the root-mean-square matrix element between those that first become nearly level, about 1.51 eV from the edge and 0.73 Å⁻¹ apart, times the cell's volume. Where a second band is nearly level at the same wavevector, the mean includes the element with it too, which may be zero by symmetry. In the Born approximation the rate of scattering between them goes as its square. It isn't a mobility, and says nothing of scattering between other states. It's left out where the dopant mixes them strongly with further levels. Levels are from the doped cell's valence edge, and their ranges are over the k-points that were run. The dopant's own are the states with over a quarter of their weight on it, within the energies that were looked at. For these levels, an edge that isn't well defined is taken as the undoped cell's, aligned by the potential at the cores, or, in a cell with no free carriers or partly filled band, as its lowest empty level, if that is higher.", "known_error": "For 11 isovalent dopants in tetrahedral hosts and In₂O₃, HSE06's change of gap, with the lattice free, always had the measured sign, and a median error of 0.02 eV, or 18% (15 to 34% in the meta-GGAs). It missed our check on the differences between one host's dopants. In our tests on F in ZnO and Al in Si, a cutoff of 620 eV with finer grids moved the meta-GGAs' change of gap, Fermi level and mass by at most 1%. For Al in 54 atoms of Si, a finer k-mesh moved HSE06's by 3%, 1% and under 1%. The array's shape matters. For 147 dopants in two shapes of cell, scaled to one concentration, r²SCAN's change of gap differed by a median of 0.012 eV (28% of it), and for one in ten by over 0.04 eV, or more than its own size. ", "HSE06, a screened hybrid": {"k_mesh": "2×2×2, shifted off Γ", "spin": "It was run without spin.", "outcome": "It gives no free carriers.", "undoped_gap_eV": 2.995, "conduction_edge": {"shift_eV": 0.082, "weight_kept_percent": 97, "on_the_dopant_percent": 1.3}, "valence_edge": {"note": "It isn't well defined, since the dopant spreads its weight over levels that lie well apart.", "split_between": [{"shift_eV": -0.22, "weight_percent": 40}, {"shift_eV": 0.459, "weight_percent": 43}]}, "gap_between_the_cell's_filled_and_empty_bands_at_the_k_points_run_eV": 2.603, "conduction_band_at_the_level_that_one_electron_for_each_dopant_would_reach": {"slope_over_the_undoped_band's": 1.0, "with_only_the_seven_nearest_put_down_to_the_array": 1.0, "with_the_array's_own_slowing": 0.99, "weight_kept_percent": 97, "on_the_dopant_percent": 1.5, "mostly_in_its_shell": "p", "on_the_replaced_atom_when_undoped_percent": 1.2}, "scattering_potential_for_electrons_eV_ang3": 18.0, "impurity_bands_in_the_gap": [{"mean_eV": 0.3, "range_eV": [0.17, 0.47], "filled_percent": 100, "on_the_dopant_percent": 31, "on_its_neighbours_percent": 16, "can_hold_electrons": 6}], "dopant's_own_levels": [{"shell": "p", "lies": "in the gap", "mean_eV": 0.3, "range_eV": [0.17, 0.43], "filled_percent": 100, "on_the_dopant_percent": 31}], "energies_looked_at_eV": [-1.3, 6.6]}, "r²SCAN, a meta-GGA": {"k_mesh": "5×5×5, through Γ", "spin": "It was run without spin.", "outcome": "It gives no free carriers.", "undoped_gap_eV": 1.749, "gap_change_eV": -0.176, "conduction_edge": {"shift_eV": 0.089, "weight_kept_percent": 97, "on_the_dopant_percent": 1.2}, "valence_edge": {"shift_eV": 0.265, "weight_kept_percent": 57, "on_the_dopant_percent": 22.0, "split_between": [{"shift_eV": -0.289, "weight_percent": 32}, {"shift_eV": 0.265, "weight_percent": 56}]}, "gap_between_the_cell's_filled_and_empty_bands_at_the_k_points_run_eV": 1.563, "conduction_band_at_the_level_that_one_electron_for_each_dopant_would_reach": {"slope_over_the_undoped_band's": 1.0, "with_only_the_seven_nearest_put_down_to_the_array": 1.0, "with_the_array's_own_slowing": 0.99, "weight_kept_percent": 97, "on_the_dopant_percent": 1.5, "mostly_in_its_shell": "p", "on_the_replaced_atom_when_undoped_percent": 1.2}, "scattering_potential_for_electrons_eV_ang3": 19.0, "dopant's_own_levels": [{"shell": "p", "lies": "in the valence band", "mean_eV": -0.31, "range_eV": [-0.45, -0.12], "filled_percent": 100, "on_the_dopant_percent": 26}], "energies_looked_at_eV": [-1.7, 5.1]}, "TASK, a meta-GGA made for band gaps": {"k_mesh": "5×5×5, through Γ", "spin": "It was run without spin.", "outcome": "It gives no free carriers.", "undoped_gap_eV": 2.672, "gap_change_eV": -0.16, "conduction_edge": {"shift_eV": 0.082, "weight_kept_percent": 97, "on_the_dopant_percent": 1.2}, "valence_edge": {"shift_eV": 0.243, "weight_kept_percent": 60, "on_the_dopant_percent": 21.0, "split_between": [{"shift_eV": -0.328, "weight_percent": 29}, {"shift_eV": 0.243, "weight_percent": 60}]}, "gap_between_the_cell's_filled_and_empty_bands_at_the_k_points_run_eV": 2.503, "conduction_band_at_the_level_that_one_electron_for_each_dopant_would_reach": {"slope_over_the_undoped_band's": 1.0, "with_only_the_seven_nearest_put_down_to_the_array": 1.0, "with_the_array's_own_slowing": 1.0, "weight_kept_percent": 97, "on_the_dopant_percent": 1.4, "mostly_in_its_shell": "p", "on_the_replaced_atom_when_undoped_percent": 1.1}, "scattering_potential_for_electrons_eV_ang3": 22.0, "dopant's_own_levels": [{"shell": "p", "lies": "in the valence band", "mean_eV": -0.38, "range_eV": [-0.5, -0.21], "filled_percent": 100, "on_the_dopant_percent": 26}], "energies_looked_at_eV": [-1.7, 6.0]}, "LAK, a meta-GGA made for gaps and bonding": {"k_mesh": "5×5×5, through Γ", "spin": "It was run without spin.", "outcome": "It gives no free carriers.", "undoped_gap_eV": 1.981, "gap_change_eV": -0.129, "conduction_edge": {"shift_eV": 0.099, "weight_kept_percent": 97, "on_the_dopant_percent": 1.1}, "valence_edge": {"shift_eV": 0.228, "weight_kept_percent": 60, "on_the_dopant_percent": 21.0, "split_between": [{"shift_eV": -0.311, "weight_percent": 29}, {"shift_eV": 0.228, "weight_percent": 60}]}, "gap_between_the_cell's_filled_and_empty_bands_at_the_k_points_run_eV": 1.844, "conduction_band_at_the_level_that_one_electron_for_each_dopant_would_reach": {"slope_over_the_undoped_band's": 1.0, "with_only_the_seven_nearest_put_down_to_the_array": 1.0, "with_the_array's_own_slowing": 0.99, "weight_kept_percent": 97, "on_the_dopant_percent": 1.4, "mostly_in_its_shell": "p", "on_the_replaced_atom_when_undoped_percent": 1.2}, "scattering_potential_for_electrons_eV_ang3": 22.0}, "agreement": "The methods agree on the number of free carriers. At the undoped lattice the gap narrows in r²SCAN, TASK and LAK."}, "run_times": ["PBEsol relaxation of a doped cell in VASP, 14 runs (63 atoms): 204 to 521 s each on 8 vCPUs (AMD EPYC, Intel Xeon).", "r²SCAN relaxation of a doped cell in VASP, 3 runs (63 atoms): 2,950 to 4,750 s each on 32 vCPUs (AMD EPYC, Intel Xeon).", "r²SCAN stress of the doped cell in VASP (63 atoms): 3,194 s on 32 vCPUs (AMD EPYC).", "r²SCAN stress of the undoped cell in VASP (63 atoms): 3,792 s on 32 vCPUs (AMD EPYC).", "r²SCAN bands of the doped cell in VASP (63 atoms): 1,924 s on 32 vCPUs (AMD EPYC).", "r²SCAN bands of the undoped cell in VASP (63 atoms): 2,263 s on 32 vCPUs (AMD EPYC).", "TASK bands of the doped cell in VASP (63 atoms): 3,341 s on 32 vCPUs (Intel Xeon).", "TASK bands of the undoped cell in VASP (63 atoms): 4,301 s on 32 vCPUs (AMD EPYC).", "LAK bands of the doped cell in VASP (63 atoms): 1,966 s on 32 vCPUs (Intel Xeon).", "LAK bands of the undoped cell in VASP (63 atoms): 1,437 s on 32 vCPUs (Intel Xeon).", "HSE06 bands of the doped cell in VASP (63 atoms): 7,035 s on 32 vCPUs (AMD EPYC).", "HSE06 bands of the undoped cell in VASP (63 atoms): 5,249 s on 32 vCPUs (AMD EPYC)."]}